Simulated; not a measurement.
{"subject": "A step of wet etching: the Si–O bond of Si(CH₃)(OH)₂–OSiH₃, attacked in water by NH₃, with 3 further water molecules", "context": "The cluster is a free molecule that stands for one site of a low-k organosilicate, with no lattice to hold it. The etchant is met in ammonia and the SC-1 clean. Clusters and etchants are crossed systematically, so this needn't be a workable etch, and one step's rate isn't a film's etch rate.", "cluster_smiles": "C[Si:1](O)(O)[O:2][SiH3]", "etchant_smiles": "[NH3:3]", "numbered_atoms": "1 is the centre, 2 leaves it, and 3 or an atom like it attacks. Protons on N, O, S and halogens are free to move, so the names are of the starting forms.", "total_charge": 0, "method": {"search": "A learned potential (OrbMol-v2), with a correction for the solvent that we fitted to DFT, searched at random for the complexes, intermediates and saddles, with protons passing directly or by way of the other molecules. It kept only paths on which the named etchant breaks the named bond, though a water may bind the centre too, and which leave the cluster's other bonds whole. So an attack by another of the molecules, on another bond or on a capping group may be faster. Most of that search ran on a quicker network that we taught to copy the potential, which then refined the lowest. All structures are closed shells, so no path by way of radicals, or of the solid's own electrons and holes, was searched.", "structures_and_vibrations": "B3LYP-D4 in PySCF, in a C-PCM continuum of water with SMD's radii (but at least 2 Å for metals), then converged the lowest candidates, followed each saddle downhill to both its ends by relaxations in short steps, and gave the vibrations, by differences of its forces. Its basis is def2-SVP on H to F, and def2-TZVP on heavier atoms without the main groups' f functions, with diffuse functions on N, chalcogens and halogens. Every structure, vibration and energy here is from DFT or beyond. ", "energies": "Final energies are single points by PySCF, in the def2-TZVPD basis with density fitting, in SMD's continuum of water at 25 °C, with SMD18's radii for Br and I and at least 2 Å for each metal. Elements past Kr have def2's scalar-relativistic core potentials, and there is no other relativity, no spin–orbit coupling and no counterpoise correction. The second continuum is C-PCM, with 1.2 times the van der Waals radii (1.32 Å for H, and at least 2.4 Å for metals) and no surface tensions. The values in a vacuum are on the same structures. There most ions with two or more negative charges don't bind their last electrons, which only the basis holds in. CCSD(T) is a composite estimate of its basis limit in a vacuum, with ωB97M-V's solvation energy added: Hartree–Fock in quadruple zeta, MP2's correlation extrapolated from triple and quadruple zeta (both by PySCF), and Psi4's DLPNO-CCSD(T) less its local MP2 in triple zeta, with its normal cut-offs, but for a tight one on pairs and looser ones on triples. The bases are jun-cc-pV(n+d)Z for H, B to F and Al to Cl, cc-pwCVnZ for the d block, and aug-cc-pwCVnZ less its highest diffuse shell for the heavier p block, with core potentials from Cu on. The d block's outer cores and the heavier p block's d shells are correlated, and other cores are frozen. On 14 small reactions of ours, the local approximation was 0.014 eV (0.6% of their mean size) from canonical CCSD(T) on average, and at most 0.04 eV (3%), and bound every complex a little too weakly.", "charges_and_bond_orders": "Charges, Wiberg's bond orders (both in intrinsic atomic orbitals) and frontier levels are ωB97M-V's in SMD. Atoms are numbered by their lines in that point's own structure, and angles are in degrees.", "free_energies": "A free energy adds to each method's energy the zero-point and thermal terms of a rigid rotor and harmonic oscillator, with Grimme's free-rotor entropy for soft modes, at 1 mol/L. Each state is the lowest arrangement that was found for it, with no symmetry number or entropy of conformers, so values are for one bond. Changes of conformer and of hydrogen bonds, the moves of protons away from an intermediate's centre or within the reactants' and products' complexes, and a metal's uptake of water are all taken to be fast.", "barriers_and_rates": "The barrier is the largest rise in free energy along the path, from the separate reactants, their complex, or any intermediate that is reached before that rise's top. B3LYP-D4, with estimated thermal terms, judges which minima off the path are so reached. But where such a minimum seemed deep enough to raise the barrier, and its way in lay within about 30 kJ/mol of that top, ωB97M-V at 25 °C settles it for all methods. Every method's barrier is along the path that is lowest by ωB97M-V, which needn't be its own lowest. Rates are Eyring's, with no tunnelling or recrossing. The continuum is that of pure water at 25 °C at every temperature, which is a rough stand-in for a hot or concentrated bath, and its own entropy is counted in the energy. Bringing molecules together costs a gas's entropy here, so a barrier from the separate reactants probably grows too fast with temperature, by roughly 15 kJ/mol in 100 K, and these rates give no reliable activation energy."}, "known_errors": "These calculations missed their check against measurements, in every method. On 31 measured rates of molecules in water, ωB97M-V's barriers are 13 kJ/mol (17%) off on average, which is over a hundredfold in rate. It orders 49 of 53 clearly different pairs of molecules' rates rightly, but its differences are about as far off as the measured ones are large. Against 19 etch rates of Si, Ge and their compounds, each taken as one site's barrier, it's 27 kJ/mol (30%) off, and orders only 16 of 21 clear pairs rightly, so it doesn't predict selectivities. Its 22 activation energies are 30 kJ/mol (51%) too low on average. No molecule tested an oxidation, fluoride's attack on Si, or any bond of Si or Ge but Si–O, and nothing tested HfO₂, ZrO₂, a low-k film or any III–V compound but AlN. For Si–O bonds, ωB97M-V's barriers are 13 kJ/mol (19%) too high on average for four methylsiloxanes with H₃O⁺ and OH⁻, but 30 (30%) too low against six etch rates of silica. In our own tests, three new searches in place of the one, with an earlier and less thorough way of following them up, moved 102 barriers by 4 kJ/mol (6%) on average, 13 of them by over 10, and by at most 26. Converging and vibrating the structures again in a triple-zeta basis on every atom moved 21 smaller cases' barriers by 1.2 kJ/mol (1.4%) on average, and by at most 4. The forces leave out the grid's response. Adding it, on a finer grid, moved 34 structures' free energies by 0.3 kJ/mol on average (0.4% of a typical barrier), and by at most 3.", "separate_reactants": {"about": "The zero of every level is the cluster alone at 1 mol/L, and the etchant together with its waters at 1 mol/L, each in the continuum.", "cluster": {"centre": "Si2", "centre's_charge": 1.86, "centre's_neighbours": [{"atoms": "Si2–O5", "group": "O(Si), which leaves", "length_ang": 1.635, "bond_order": 0.72, "charge": -1.02, "hydrogen_bonds_accepted": 0}, {"atoms": "Si2–C1", "group": "CH₃", "length_ang": 1.839, "bond_order": 0.8, "charge": -0.94, "angle_from_the_leaving_atom": 112}, {"atoms": "Si2–O3", "group": "OH", "length_ang": 1.648, "bond_order": 0.75, "charge": -0.91, "hydrogen_bonds_accepted": 0, "angle_from_the_leaving_atom": 110}, {"atoms": "Si2–O4", "group": "OH", "length_ang": 1.653, "bond_order": 0.74, "charge": -0.92, "hydrogen_bonds_accepted": 0, "angle_from_the_leaving_atom": 104}], "highest_filled_eV": -10.98, "lowest_empty_eV": 0.73}, "etchant_with_its_waters": {"molecules": "NH₃ + 3 H₂O", "highest_filled_eV": -10.594, "imaginary_modes_counted_as_real_per_cm": ["14i"]}}, "mechanism": "associative: the centre takes a new group, and the bond breaks afterwards", "lowest_path_found": [{"point": "the reactants' complex", "molecules": "Si₂CH₇O₃⁻ + NH₄⁺ + 3 H₂O", "free_energy_at_25_C_kJ_per_mol": {"ωB97M-V": 29.2, "PBE0-D3(BJ)": 20.0, "r²SCAN-D4": 15.6, "LC-ωPBE-D3(BJ)": 27.3, "CCSD(T)": 34.8, "ωB97M-V in C-PCM": 31.3}, "energy_without_thermal_terms_by_ωB97M-V_kJ_per_mol": -40.7, "centre": "Si2", "centre's_charge": 1.78, "centre's_neighbours": [{"atoms": "Si2–O5", "group": "O(Si), which leaves", "length_ang": 1.67, "bond_order": 0.66, "charge": -1.02, "hydrogen_bonds_accepted": 0}, {"atoms": "Si2–C1", "group": "CH₃", "length_ang": 1.856, "bond_order": 0.77, "charge": -0.94, "angle_from_the_leaving_atom": 107}, {"atoms": "Si2–O3", "group": "OH", "length_ang": 1.665, "bond_order": 0.72, "charge": -0.95, "hydrogen_bonds_accepted": 0, "angle_from_the_leaving_atom": 107}, {"atoms": "Si2–O4", "group": "O", "length_ang": 1.602, "bond_order": 0.93, "charge": -1.08, "hydrogen_bonds_accepted": 2, "angle_from_the_leaving_atom": 110}]}, {"point": "saddle 1", "what": "Between the two ends of its descents, Si2–N7 forms.", "unstable_mode_per_cm": "65i", "that_mode_mostly_changes": ["Si2–N7"], "free_energy_at_25_C_kJ_per_mol": {"ωB97M-V": 57.0, "PBE0-D3(BJ)": 61.6, "r²SCAN-D4": 57.3, "LC-ωPBE-D3(BJ)": 63.9, "CCSD(T)": 60.8, "ωB97M-V in C-PCM": 56.9}, "energy_without_thermal_terms_by_ωB97M-V_kJ_per_mol": -9.4, "centre": "Si2", "centre's_charge": 1.8, "centre's_neighbours": [{"atoms": "Si2–O5", "group": "O(Si), which leaves", "length_ang": 1.682, "bond_order": 0.65, "charge": -1.03, "hydrogen_bonds_accepted": 0}, {"atoms": "Si2–C1", "group": "CH₃", "length_ang": 1.857, "bond_order": 0.8, "charge": -0.92, "angle_from_the_leaving_atom": 104}, {"atoms": "Si2–O3", "group": "OH", "length_ang": 1.68, "bond_order": 0.69, "charge": -0.88, "hydrogen_bonds_accepted": 1, "angle_from_the_leaving_atom": 100}, {"atoms": "Si2–O4", "group": "OH", "length_ang": 1.642, "bond_order": 0.77, "charge": -0.93, "hydrogen_bonds_accepted": 0, "angle_from_the_leaving_atom": 99}, {"atoms": "Si2–N7", "group": "NH₃", "length_ang": 2.621, "bond_order": 0.15, "charge": -0.82, "hydrogen_bonds_accepted": 0, "angle_from_the_leaving_atom": 175}]}, {"point": "intermediate 1", "what": "an adduct", "molecules": "Si₂CH₁₁NO₃ + 3 H₂O", "free_energy_at_25_C_kJ_per_mol": {"ωB97M-V": 56.6, "PBE0-D3(BJ)": 57.0, "r²SCAN-D4": 54.3, "LC-ωPBE-D3(BJ)": 56.7, "CCSD(T)": 59.2, "ωB97M-V in C-PCM": 63.2}, "energy_without_thermal_terms_by_ωB97M-V_kJ_per_mol": -24.4, "centre": "Si2", "centre's_charge": 1.75, "centre's_neighbours": [{"atoms": "Si2–O5", "group": "O(Si), which leaves", "length_ang": 1.758, "bond_order": 0.56, "charge": -1.02, "hydrogen_bonds_accepted": 1}, {"atoms": "Si2–C1", "group": "CH₃", "length_ang": 1.872, "bond_order": 0.79, "charge": -0.91, "angle_from_the_leaving_atom": 100}, {"atoms": "Si2–O3", "group": "OH", "length_ang": 1.694, "bond_order": 0.68, "charge": -0.88, "hydrogen_bonds_accepted": 1, "angle_from_the_leaving_atom": 92}, {"atoms": "Si2–O4", "group": "OH", "length_ang": 1.691, "bond_order": 0.69, "charge": -0.89, "hydrogen_bonds_accepted": 1, "angle_from_the_leaving_atom": 92}, {"atoms": "Si2–N7", "group": "NH₃", "length_ang": 2.038, "bond_order": 0.39, "charge": -0.76, "hydrogen_bonds_accepted": 0, "angle_from_the_leaving_atom": 171}]}, {"point": "saddle 2", "what": "Between the two ends of its descents, Si2–O5 breaks.", "unstable_mode_per_cm": "102i", "that_mode_mostly_changes": ["Si2–O5"], "free_energy_at_25_C_kJ_per_mol": {"ωB97M-V": 112.1, "PBE0-D3(BJ)": 106.2, "r²SCAN-D4": 100.4, "LC-ωPBE-D3(BJ)": 112.4, "CCSD(T)": 119.7, "ωB97M-V in C-PCM": 116.9}, "energy_without_thermal_terms_by_ωB97M-V_kJ_per_mol": 36.5, "centre": "Si2", "centre's_charge": 1.8, "centre's_neighbours": [{"atoms": "Si2–O5", "group": "O(Si), which leaves", "length_ang": 2.648, "bond_order": 0.12, "charge": -1.04, "hydrogen_bonds_accepted": 2}, {"atoms": "Si2–C1", "group": "CH₃", "length_ang": 1.844, "bond_order": 0.82, "charge": -0.94, "angle_from_the_leaving_atom": 86}, {"atoms": "Si2–O3", "group": "OH", "length_ang": 1.643, "bond_order": 0.77, "charge": -0.91, "hydrogen_bonds_accepted": 0, "angle_from_the_leaving_atom": 72}, {"atoms": "Si2–O4", "group": "OH", "length_ang": 1.625, "bond_order": 0.82, "charge": -0.93, "hydrogen_bonds_accepted": 0, "angle_from_the_leaving_atom": 86}, {"atoms": "Si2–N7", "group": "NH₃", "length_ang": 1.873, "bond_order": 0.53, "charge": -0.77, "hydrogen_bonds_accepted": 0, "angle_from_the_leaving_atom": 167}]}, {"point": "the products' complex", "molecules": "SiCH₈NO₂⁺ + SiH₃O⁻ + 3 H₂O", "free_energy_at_25_C_kJ_per_mol": {"ωB97M-V": 85.2, "PBE0-D3(BJ)": 69.9, "r²SCAN-D4": 66.9, "LC-ωPBE-D3(BJ)": 82.7, "CCSD(T)": 91.5, "ωB97M-V in C-PCM": 86.1}, "energy_without_thermal_terms_by_ωB97M-V_kJ_per_mol": 12.0, "centre": "Si2", "centre's_charge": 1.81, "centre's_neighbours": [{"atoms": "Si2–O5", "group": "O(Si), which leaves", "length_ang": 3.667, "bond_order": 0, "charge": -1.02, "hydrogen_bonds_accepted": 3}, {"atoms": "Si2–C1", "group": "CH₃", "length_ang": 1.834, "bond_order": 0.85, "charge": -0.93}, {"atoms": "Si2–O3", "group": "OH", "length_ang": 1.613, "bond_order": 0.86, "charge": -0.95, "hydrogen_bonds_accepted": 0}, {"atoms": "Si2–O4", "group": "OH", "length_ang": 1.624, "bond_order": 0.82, "charge": -0.93, "hydrogen_bonds_accepted": 0}, {"atoms": "Si2–N7", "group": "NH₃", "length_ang": 1.857, "bond_order": 0.53, "charge": -0.8, "hydrogen_bonds_accepted": 0}]}], "barrier": {"at_25_C_kJ_per_mol": {"ωB97M-V": 112.1, "PBE0-D3(BJ)": 106.2, "r²SCAN-D4": 100.4, "LC-ωPBE-D3(BJ)": 112.4, "CCSD(T)": 119.7, "ωB97M-V in C-PCM": 116.9}, "range_over_the_methods_kJ_per_mol": 19.3, "that_range_as_percent_of_ωB97M-V's_barrier": 17, "by_ωB97M-V_it_runs": "from the separate reactants to saddle 2", "its_parts_by_ωB97M-V_kJ_per_mol": {"energy_in_a_vacuum": 77.1, "the_continuum": -40.6, "zero_point_energy": 16.8, "thermal_enthalpy": -6.3, "minus_T_times_entropy": 65.1}, "the_same_rise_by_the_structures'_B3LYP-D4_kJ_per_mol": 109.0}, "rates": [{"celsius": 25, "barrier_by_ωB97M-V_kJ_per_mol": 112.1, "log10_of_the_rate_per_second_with_1_mol_per_L_of_etchant": {"ωB97M-V": -6.9, "PBE0-D3(BJ)": -5.8, "r²SCAN-D4": -4.8, "LC-ωPBE-D3(BJ)": -6.9, "CCSD(T)": -8.2, "ωB97M-V in C-PCM": -7.7}, "log10_of_the_dilute_rate_constant_from_the_separate_reactants_by_ωB97M-V_L_per_mol_s": -6.9}, {"celsius": 80, "barrier_by_ωB97M-V_kJ_per_mol": 124.0, "log10_of_the_rate_per_second_with_1_mol_per_L_of_etchant": {"ωB97M-V": -5.5, "PBE0-D3(BJ)": -4.6, "r²SCAN-D4": -3.7, "LC-ωPBE-D3(BJ)": -5.5, "CCSD(T)": -6.6, "ωB97M-V in C-PCM": -6.2}}], "net_reaction": {"about": "That bond's reaction with the neutral reagent, between separate molecules in the continuum with no explicit water, each at 1 mol/L but for water, which is pure. Against eight measured equilibria, ωB97M-V's net reactions are 28 kJ/mol (109%) too favourable for the four in which HF replaces a borate's OH, and 6 (47%) off on average for the rest.", "smiles": "C[Si](O)(O)O[SiH3] + N >> C[Si](N)(O)O + O[SiH3]", "free_energy_at_25_C_kJ_per_mol": {"ωB97M-V": 54.1, "PBE0-D3(BJ)": 52.2, "r²SCAN-D4": 56.3, "LC-ωPBE-D3(BJ)": 52.8, "CCSD(T)": 56.4, "ωB97M-V in C-PCM": 60.2}, "energy_without_thermal_terms_by_ωB97M-V_kJ_per_mol": 59.9}, "other_saddles_or_held_points": {"about": "These are the structures' own B3LYP-D4 energies, with no thermal terms, above the reactants' complex. None is on the paths above.", "list": [{"between": ["the reactants' complex", "an adduct"], "is_a_saddle": true, "energy_kJ_per_mol": 66.0, "changing_bonds_ang": ["Si–O 1.89", "N–H 1.29", "O–H 1.21"]}, {"between": ["an adduct", "a side reaction's product"], "is_a_saddle": true, "energy_kJ_per_mol": 91.8, "changing_bonds_ang": ["Si–O 2.40"]}, {"between": ["the reactants' complex", "a side reaction's product"], "is_a_saddle": true, "energy_kJ_per_mol": 119.1, "changing_bonds_ang": ["O–H 1.46", "O–H 1.33", "O–H 1.05", "O–H 1.11", "O–H 1.05", "O–H 1.49"]}]}, "starts_in_the_search": 9593, "series": ["Si–OSiH₃, with OH or CH₃ on the centre, in which what changes is the number of CH₃ groups on the centre", "Si(OH)₂R–OSiH₃, in which what changes is the group R on the centre", "Si(CH₃)(OH)₂–OSiH₃ with each etchant"], "structures_ang": {"the separate cluster": ["C -0.397 -0.706 -1.971", "Si 0.187 -0.639 -0.228", "O 1.637 -1.423 -0.179", "O -0.876 -1.294 0.856", "O 0.368 0.902 0.288", "Si 0.000 2.008 1.450", "H -0.552 -1.749 -2.290", "H -1.351 -0.166 -2.078", "H 0.341 -0.245 -2.646", "H 2.095 -1.509 0.671", "H -1.137 -2.221 0.750", "H 0.542 1.575 2.761", "H 0.614 3.298 1.059", "H -1.471 2.168 1.558"], "the reactants' complex": ["C 2.833 -0.089 -1.935", "Si 1.273 0.017 -0.934", "O 0.294 -1.219 -1.471", "O 1.486 -0.027 0.653", "O 0.529 1.449 -1.361", "Si -0.877 2.177 -1.763", "N 0.503 -2.071 1.950", "O -0.076 1.512 2.074", "O -1.799 -1.795 0.246", "O -2.511 0.533 1.419", "H 2.618 -0.073 -3.016", "H 3.383 -1.017 -1.710", "H 3.498 0.761 -1.709", "H -0.490 -1.440 -0.917", "H 0.980 -1.229 1.431", "H -1.297 3.107 -0.685", "H -0.690 2.956 -3.013", "H -1.957 1.179 -1.976", "H 0.355 -1.849 2.939", "H -0.411 -2.231 1.490", "H 1.077 -2.916 1.883", "H 0.559 0.966 1.503", "H 0.049 2.430 1.794", "H -2.147 -0.947 0.631", "H -2.574 -2.311 -0.020", "H -1.638 0.955 1.645", "H -2.968 1.172 0.853"], "saddle 1": ["C -2.787 -0.349 0.247", "Si -1.040 -0.731 -0.252", "O -0.115 -1.564 0.877", "O -0.207 0.377 -1.134", "O -1.212 -1.935 -1.414", "Si -0.653 -2.303 -2.908", "N -0.650 1.003 1.674", "O 2.379 -0.646 1.603", "O 0.745 2.824 -0.395", "O 2.754 2.046 1.279", "H -2.969 -0.631 1.296", "H -3.499 -0.900 -0.387", "H -2.996 0.727 0.150", "H 0.033 -2.490 0.629", "H 0.072 1.250 -0.768", "H 0.832 -2.352 -2.936", "H -1.109 -1.310 -3.914", "H -1.181 -3.638 -3.282", "H -1.078 1.916 1.514", "H 0.330 1.173 1.905", "H -1.087 0.613 2.511", "H 1.484 -0.961 1.329", "H 3.000 -1.174 1.079", "H 1.519 2.597 0.181", "H 1.130 3.214 -1.194", "H 3.649 2.180 0.934", "H 2.655 1.064 1.371"], "intermediate 1": ["C 2.402 0.165 -1.036", "Si 0.715 0.186 -0.225", "O 0.326 -1.033 0.884", "O -0.203 1.606 -0.264", "O -0.250 -0.558 -1.492", "Si -0.070 -1.309 -2.930", "N 1.558 1.065 1.409", "O -1.016 -0.433 3.216", "O -2.378 1.382 1.575", "O -2.949 -0.518 -0.515", "H 3.106 -0.423 -0.423", "H 2.803 1.189 -1.098", "H 2.410 -0.257 -2.051", "H -0.176 -1.753 0.476", "H -1.532 -1.202 3.500", "H 0.473 -0.390 -3.966", "H -1.402 -1.789 -3.376", "H 0.846 -2.477 -2.828", "H 2.004 1.956 1.175", "H 2.277 0.475 1.837", "H 0.868 1.265 2.139", "H -0.513 -0.738 2.423", "H -0.792 1.637 -1.033", "H -1.607 1.623 1.019", "H -1.994 0.771 2.245", "H -2.046 -0.559 -0.892", "H -2.861 0.116 0.228"], "saddle 2": ["C 2.500 0.611 0.321", "Si 0.983 0.171 1.275", "O 0.554 -1.409 1.400", "O -0.199 1.285 1.320", "O -0.044 -0.588 -1.044", "Si 0.802 -1.118 -2.314", "N 1.527 0.342 3.059", "O -3.840 0.880 -0.766", "O -1.205 1.786 -1.080", "O -2.495 -1.484 -0.581", "H 3.102 -0.284 0.103", "H 3.121 1.312 0.903", "H 2.237 1.097 -0.629", "H 0.202 -1.683 0.527", "H -0.627 1.570 0.460", "H -0.041 -1.895 -3.275", "H 1.926 -2.021 -1.916", "H 1.417 -0.004 -3.100", "H 1.825 1.299 3.288", "H 2.314 -0.275 3.295", "H 0.768 0.109 3.713", "H -4.388 0.856 -1.564", "H -3.443 -0.027 -0.696", "H -2.169 1.599 -1.032", "H -0.791 0.887 -1.233", "H -1.555 -1.174 -0.755", "H -2.479 -1.842 0.319"], "the products' complex": ["C 3.235 0.543 1.642", "Si 1.500 0.427 1.057", "O 1.260 -0.821 0.064", "O 0.458 0.585 2.292", "O -0.868 -1.113 -1.282", "Si -0.867 -1.829 -2.734", "N 1.165 1.917 0.000", "O -2.129 0.575 1.731", "O -1.468 1.393 -0.845", "O -2.357 -1.976 0.727", "H 3.932 0.567 0.790", "H 3.484 -0.329 2.268", "H 3.383 1.454 2.243", "H 0.392 -0.952 -0.487", "H -0.535 0.571 2.126", "H 0.484 -2.352 -3.104", "H -1.277 -0.892 -3.824", "H -1.807 -2.988 -2.791", "H 1.799 1.980 -0.807", "H 1.252 2.802 0.516", "H 0.188 1.877 -0.385", "H -2.069 1.018 0.855", "H -1.832 -2.631 1.211", "H -1.307 0.435 -1.122", "H -1.942 1.821 -1.573", "H -1.789 -1.712 -0.057", "H -2.285 -0.371 1.488"]}, "run_times": ["search by a learned potential (OrbMol-v2) plus a model of solvation (27 atoms): 564 s on 32 vCPUs (Intel Xeon).", "convergence of saddles, with the descents to their ends, by B3LYP-D4 in C-PCM water, in PySCF, 8 runs (27 atoms): 304 to 602 s each on 8 vCPUs (AMD EPYC, Intel Xeon).", "relaxation of the lowest candidates by B3LYP-D4 in C-PCM water, in PySCF, 3 runs (27 atoms): 324 to 428 s each on 8 vCPUs (AMD EPYC, Intel Xeon).", "vibrations by B3LYP-D4 in C-PCM water, in PySCF, 5 runs (27 atoms): 710 to 1,108 s each on 16 vCPUs (AMD EPYC, Intel Xeon).", "search by a learned potential (OrbMol-v2) plus a model of solvation, 3 runs (12 to 14 atoms): 79 to 248 s each on 16 vCPUs (AMD EPYC, Intel Xeon).", "relaxation of the lowest candidates by B3LYP-D4 in C-PCM water, in PySCF, 5 runs (4 to 14 atoms): 17 to 193 s each on 4 vCPUs (AMD EPYC, Intel Xeon).", "vibrations by B3LYP-D4 in C-PCM water, in PySCF, 5 runs (4 to 14 atoms): 12 to 393 s each on 4 vCPUs (AMD EPYC).", "search by a learned potential (OrbMol-v2) plus a model of solvation, 2 runs (4 to 6 atoms): 14 to 18 s each on 4 vCPUs (AMD EPYC).", "def2-TZVPD single points in PySCF, in four functionals in SMD water, and in ωB97M-V also in C-PCM and a vacuum, 10 runs (4 to 27 atoms): 14 to 812 s each on 4 vCPUs (AMD EPYC)."]}